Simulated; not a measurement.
{"formula": "Hf3N4", "space_group": "I-43d", "property": "the elastic constants, and the bulk, shear and Young's moduli", "method": {"name": "small strains, starting from the crystal as relaxed in LAK", "program": "VASP 6.6.1", "run_in": "LAK", "as_run": ["VASP strained the relaxed crystal, in LAK."], "in_general": "The cell is strained slightly along each independent direction, its atoms are relaxed, and the elastic constants are read from the stresses, in the ground state's own method and magnetic order. The moduli are Hill's means for a dense polycrystal at 0 K. They say how a perfect crystal gives at first, and nothing of when it yields or breaks. Our DFT code, VASP or ABINIT gives the forces and stresses, and our own scripts fit the constants to them. Outside our DFT code they also relax the atoms, and they correct VASP's stress for its cutoff."}, "notes": ["VASP strained the relaxed crystal, in LAK."], "structure": {"cell": {"a": 6.754}, "sites": [["Hf", "12a", 0.375, 0, 0.25], ["N", "16c", 0.0641, 0.0641, 0.0641]], "relaxed_in": "LAK", "starting_structure": "a measured one from the Crystallography Open Database"}, "values": {"bulk_modulus_in_GPa": 219, "shear_modulus_in_GPa": 111, "Young's_modulus_in_GPa": 284}, "notes_on_the_results": {"notes": ["Elastic constants in GPa (atoms relaxed under strains of about 1%): C₁₁ = 398, C₁₂ = 130, C₄₄ = 97.3.", "A polycrystal, by Hill's mean: bulk modulus 219 GPa, shear modulus 111 GPa, Young's modulus 284 GPa, Poisson's ratio 0.28."]}, "run_times": {"this_calculation": ["The learned potential PET-OMat, finite-difference Hessian to precondition DFT's relaxation, 3 runs (14 atoms): 10 to 11 s each on 4 vCPUs, summing to 32 s.", "VASP, LAK relaxation in a fixed cell for the elastic constants, 2 runs (14 atoms, 5×5×5 k-mesh, 4 steps): 3.6 to 4.0 min each on 16 vCPUs.", "VASP, LAK relaxation in a fixed cell for the elastic constants (14 atoms, 5×5×5 k-mesh, 1 step): 2.4 min on 4 vCPUs (AMD EPYC).", "Together these used 2.2 vCPU-hours."]}}